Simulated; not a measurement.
{"formula": "BiCu3O4", "space_group": "Pm-3n", "property": "electric field gradients and quadrupole couplings", "method": {"name": "r²SCAN+U (U = 3 eV on Cu)", "program": "dft", "known_error": "In our tests on 74 crystals, none a known magnet or with a U, 83 quadrupole couplings lay typically 10% from the measured ones, but small ones can be far off, and in four salts with nearly degenerate d orbitals Fe's Mössbauer splittings were mostly 1.6 to 3 times too large."}, "notes": ["The gradients are for atoms at rest. Vzz is the tensor's principal value of largest size. A coupling is the size of eQVzz/h, for the isotope's tabulated quadrupole moment Q (Stone, IAEA, INDC(NDS)-0833, 2021).", "Spin–orbit coupling is left out, which can move the gradients at and beside Bi. In our tests it moved some heavy elements' by next to nothing, and Bi's in Bi₂Se₃ by over half.", "The gradients are those of the magnetic state, whose order, uneven filling of the orbitals or slight distortion can give a site a gradient or an asymmetry that the structure's symmetry forbids. Where it makes a site's atoms differ, the largest is given. An NQR line leaves out the hyperfine field of that order, which would split it.", "The remaining notes are on the crystal's structure and ground state.", "r²SCAN+U can choose the wrong magnetic order, or give one to a crystal that really has none."], "caution": "Some of these results are doubtful; see the notes after them.", "values": {"sites": {"Bi": {"Vzz_1e21_V_per_m2": 0.0}, "Cu": {"Vzz_1e21_V_per_m2": 3.42, "asymmetry": 0.0, "Vzz_axis": "along ⟨100⟩", "isotope": "63Cu", "quadrupole_coupling_size_MHz": 18.2, "highest_NQR_line_MHz": 9.1}, "O": {"Vzz_1e21_V_per_m2": -2.72, "asymmetry": 0.0, "isotope": "17O", "quadrupole_coupling_size_MHz": 1.69, "highest_NQR_line_MHz": 0.506}}}, "structure": {"cell": {"a": 5.711}, "sites": [["Bi", "2a", 0, 0, 0], ["Cu", "6c", 0.25, 0, 0.5], ["O", "8e", 0.25, 0.25, 0.25]], "relaxed_in": "r²SCAN+U (U = 3 eV on Cu)", "starting_structure": "a calculated one from the Alexandria database"}, "ground_state": {"method": "r²SCAN+U", "program": "dft", "energy_above_hull_meV_per_atom": 136, "magnetic_order": "ferromagnetic", "kind_of_order_is_decided_in_this_method": false}, "notes_on_the_results": {"notes": ["Among the atoms of Cu, Vzz lies along 3 different directions.", "By Löwdin's projections, Cu's d orbitals hold 9.52 electrons, and dxy + dx²−y² − (dxz + dyz)/2 − dz² is −0.33, with z along the axis of Vzz. These counts move charge from anions to cations, so they compare only between sites with like neighbours, and to about 0.03 electron. A positive imbalance makes Vzz more positive, but uneven p orbitals, which aren't counted, often outweigh it.", "At O, a coarser mesh of k-points may change the gradient by up to a quarter, or by 0.04 × 10²¹ V/m² where it is small.", "The remaining notes are on the crystal's structure and ground state.", "The magnetic order is undecided, since the lowest states are too close to rank with confidence.", "The electrons with a U may settle in several states, and this is the lowest that a search found in this cell.", "The crystal comes out as a metal with its U, which suits insulators: a U favours moments, and an order of charges or orbitals that would open a gap can be missed."]}, "run_times": {"this_property": ["r²SCAN+U single point with electric field gradients (16 atoms, 11×11×11 k-mesh, spin-polarised): 24 s on 16 vCPUs (AMD EPYC).", "r²SCAN+U single point with electric field gradients (16 atoms, 500 k-points, spin-polarised): 49 s on 4 vCPUs (AMD EPYC).", "r²SCAN+U single point (16 atoms, 500 k-points, spin-polarised): 57 s on 4 vCPUs (AMD EPYC).", "Together these used 13 vCPU-minutes."]}}